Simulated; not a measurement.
{"title": "The residual resistivity of TiC (rock salt) with Cl on sites of C, 2.9 for each 100 of all its sites, which is 6% of its C sites", "composition, at.%": {"Ti": 50.0, "C": 47.1, "Cl": 2.9}, "the perfect crystal": "TiC (rock salt), Fm-3m (225)", "series": ["The residual resistivity of TiC (rock salt) with Cl on sites of C", "The residual resistivity of TiC (rock salt) with defects, about 3 for each 100 of all the crystal's sites", "The residual resistivity of carbides with Cl on sites of C, about 3 for each 100 of all the crystal's sites"], "method": "The Kubo–Greenwood formula, summed by our own script on the levels and velocities of plane-wave PAW DFT in VASP 6.6.1, in r²SCAN, PBEsol and LDA, all on structures that PBEsol relaxed at 520 eV on 2×2×2 k-points. Each method has one self-consistent run on each cell, on 8 other inequivalent k-points, at 400 eV, with a Gaussian smearing of 0.1 eV and the PBE PAW datasets C, Cl and Ti_pv. The runs have no spin, and no moments were tried. A periodic cell conducts perfectly by itself, so each one's conductivity, as a mean over directions, was summed with an added scattering rate η of 0.1 to 0.5 eV (a Lorentzian's half width), and fitted to 1/(ρ + aη) + cη. The result is the cells' mean ρ, and the extrapolation is our own. The atoms are at rest, so it leaves out phonons, as well as grain boundaries, surfaces, spin–orbit coupling and localisation beyond the cell.", "structures found by": "Three supercells of different shapes each had 104 Ti and 104 C sites. In each, 6 random C atoms were replaced by Cl. Each cell was shaken and relaxed on the learned potential PET-MAD, and PBEsol then relaxed its atoms and its cell. The disorder is frozen in, and wasn't annealed. We didn't calculate whether the crystal would hold so much, or would hold it in this form, so a real film may instead have other defects, clusters or a second phase.", "our tests": "We compared about 680 of our results with about 3 defects for each 100 sites, in PBEsol, with the dilute limit by another method and program, which they needn't match exactly. In hosts with ample carriers, about 530 defects with no spin gave a median of 0.99 times that limit, with four fifths between 0.78 and 1.22 times, and all between 0.3 and 2.5. Another 70 weak scatterers, whose limit is under 5 µΩ·cm, gave 0.8 to 2.3 times, and 34 that were run with spin 0.2 to 1.9. In semimetals and other hosts with few carriers, 46 gave 0.1 to 3.3 times. That leaves out the cases that we call unresolved and ten whose guests lay in another place, and no larger amount was compared. The functionals share these errors, so their spread is no bound on them.", "lab check": "This method narrowly passed its lab check on crystals. r²SCAN (or PBEsol, for three with moments) was off by a factor of 1.32 on average, where our limit for passing is 1.35, against the measured residual resistivities of 21 crystals with 2 to 26% of vacancies or solutes. It gave 0.6 to 1.3 times the measured value, but 3.5 times for one nitride whose perfect crystal is unstable. It put in the right order all ten pairs that differ only in amount, and whose measured values differ by over 20%. None had interstitials or exchanged atoms, and none was of NiAl, TiN, Ru, Mo, Rh or Ir.", "doubts": ["Some of these results are doubtful; see the notes after them."], "results": {"r²SCAN": {"the same for the perfect crystal, which should give zero, µΩ·cm": 3.3, "states at the Fermi level, per eV and atom": 0.18, "the perfect crystal's states there": 0.14}}, "the methods' range, as % of their mean": 17, "the resistivity over the number of defects for each 100 of all the sites, µΩ·cm": {"r²SCAN": 20}, "each element's rough share of the states at the Fermi level within the atoms' spheres, in r²SCAN, %": {"Ti": 80, "C": 19, "Cl": 1}, "the first cell": {"vectors, Å": [[6.5, -8.67, 6.503], [-10.853, -6.514, 0.005], [4.343, -6.509, -10.856]], "atoms, Å": [["C", -2.23, -17.37, -4.35], ["C", -2.16, -8.68, -8.68], ["C", 6.51, -15.18, -2.19], ["C", 8.66, -13.03, -2.21], ["C", -0.02, -17.36, -2.18], ["C", 2.21, -10.84, -6.52], ["C", 4.34, -8.68, -6.52], ["C", -4.34, -13.03, -6.52], ["C", 2.18, -12.98, -4.38], ["C", 4.33, -10.84, -4.35], ["C", -4.38, -15.19, -4.35], ["C", 2.17, -15.18, -2.18], ["C", 4.34, -13.0, -2.17], ["C", 6.5, -10.84, -2.18], ["C", -2.18, -15.19, -2.18], ["C", -4.33, -8.72, -6.47], ["C", 4.34, -15.15, 0.0], ["C", 6.53, -13.01, -0.01], ["C", -2.18, -17.36, 0.0], ["C", 0.0, -8.68, -6.52], ["C", 2.17, -6.51, -6.51], ["C", -6.54, -10.86, -6.51], ["C", -2.17, -13.03, -4.34], ["C", -0.01, -10.82, -4.35], ["C", 2.16, -8.71, -4.35], ["C", 4.33, -6.51, -4.38], ["C", -4.31, -10.85, -4.34], ["C", 0.0, -13.02, -2.17], ["C", 2.16, -10.84, -2.18], ["C", 4.34, -8.67, -2.17], ["C", -4.35, -13.02, -2.17], ["C", 0.0, -15.18, 0.04], ["C", 4.33, -10.86, -0.01], ["C", -4.35, -15.18, 0.0], ["C", -4.34, -6.51, -4.32], ["C", 4.3, -13.01, 2.17], ["C", 6.51, -10.84, 2.17], ["C", -2.18, -15.15, 2.17], ["C", -2.17, -8.68, -4.33], ["C", 0.0, -6.5, -4.33], ["C", -6.52, -8.69, -4.33], ["C", -2.18, -10.84, -2.14], ["C", -0.01, -8.67, -2.17], ["C", 2.16, -6.51, -2.17], ["C", -6.52, -10.85, -2.16], ["C", -2.18, -13.01, 0.0], ["C", -0.01, -10.84, 0.0], ["C", 2.16, -8.64, 0.0], ["C", -4.35, -10.85, 0.0], ["C", -0.01, -13.01, 2.17], ["C", 2.16, -10.84, 2.17], ["C", 4.34, -8.67, 2.16], ["C", -4.36, -13.02, 2.16], ["C", -6.51, -6.51, -2.16], ["C", 2.16, -13.01, 4.37], ["C", 4.33, -10.84, 4.34], ["C", -4.36, -15.19, 4.34], ["C", -4.34, -8.67, -2.16], ["C", -2.18, -6.51, -2.16], ["C", -0.01, -4.34, -2.17], ["C", -8.69, -8.68, -2.17], ["C", -2.18, -8.67, 0.0], ["C", -0.05, -6.51, 0.0], ["C", 2.17, -4.34, 0.03], ["C", -6.52, -8.64, 0.01], ["C", -2.18, -10.84, 2.13], ["C", -0.01, -8.67, 2.16], ["C", 2.16, -6.51, 2.16], ["C", -6.52, -10.85, 2.17], ["C", -2.19, -13.01, 4.33], ["C", -0.01, -10.84, 4.33], ["C", 2.17, -8.67, 4.33], ["C", 4.32, -6.52, 4.36], ["C", -0.01, -17.36, -6.52], ["C", -6.53, -4.32, -0.03], ["C", 6.54, -17.35, -4.35], ["C", 8.68, -15.19, -4.36], ["C", -0.02, -19.58, -4.35], ["C", -4.35, -6.5, 0.0], ["C", -2.17, -4.34, 0.0], ["C", 0.0, -2.18, 0.0], ["C", -8.69, -6.55, 0.0], ["C", -4.34, -8.67, 2.13], ["C", -2.17, -6.5, 2.16], ["C", -0.01, -4.34, 2.17], ["C", -4.35, -15.19, -8.68], ["C", 2.17, -15.18, -6.53], ["C", 4.35, -13.0, -6.53], ["C", 6.51, -10.85, -6.52], ["C", -2.17, -15.23, -6.52], ["C", 4.39, -15.18, -4.36], ["C", 6.5, -13.02, -4.36], ["C", -2.17, -13.02, -8.68], ["C", 0.0, -10.85, -8.68], ["C", 2.18, -8.68, -8.69], ["C", 4.34, -6.52, -8.7], ["C", -4.34, -10.86, -8.68], ["C", 0.0, -13.01, -6.52], ["Cl", 0.03, -15.23, -4.35], ["Cl", -2.17, -10.85, -6.51], ["Cl", 2.18, -13.01, 0.0], ["Cl", 2.17, -4.34, -4.34], ["Cl", 4.31, -6.5, -0.01], ["Cl", 2.12, -17.31, -4.35], ["Ti", 6.49, -13.01, -6.51], ["Ti", 2.15, -19.72, -4.37], ["Ti", 4.53, -17.34, -4.38], ["Ti", 6.54, -15.18, -4.35], ["Ti", 8.63, -13.07, -4.36], ["Ti", 0.0, -13.0, -8.71], ["Ti", 2.19, -10.84, -8.71], ["Ti", 4.34, -8.68, -8.69], ["Ti", -2.2, -17.37, -6.52], ["Ti", 0.02, -15.22, -6.73], ["Ti", 2.19, -13.01, -6.56], ["Ti", 4.36, -10.85, -6.54], ["Ti", -0.25, -17.59, -4.35], ["Ti", 2.41, -14.97, -4.39], ["Ti", 4.4, -12.97, -4.38], ["Ti", 6.47, -10.85, -4.35], ["Ti", -0.02, -19.56, -2.2], ["Ti", 2.16, -17.38, -1.99], ["Ti", 4.36, -15.16, -2.18], ["Ti", 6.51, -13.01, -2.22], ["Ti", -4.34, -13.05, -8.67], ["Ti", -2.17, -10.85, -8.87], ["Ti", 0.03, -8.67, -8.68], ["Ti", 2.17, -6.54, -8.71], ["Ti", -4.38, -15.21, -6.53], ["Ti", -2.17, -13.22, -6.53], ["Ti", 0.2, -10.82, -6.55], ["Ti", 2.2, -8.68, -6.54], ["Ti", 4.32, -6.53, -6.54], ["Ti", -2.37, -15.2, -4.33], ["Ti", -0.03, -12.82, -4.38], ["Ti", 2.2, -10.81, -4.35], ["Ti", 4.33, -8.7, -4.37], ["Ti", -2.21, -17.34, -2.18], ["Ti", 0.0, -15.19, -1.97], ["Ti", 2.16, -12.98, -2.35], ["Ti", 4.34, -10.85, -2.19], ["Ti", -0.06, -17.37, 0.04], ["Ti", 2.16, -15.35, 0.06], ["Ti", 4.52, -13.01, -0.04], ["Ti", 6.53, -10.85, 0.0], ["Ti", -4.53, -10.9, -6.52], ["Ti", -2.11, -8.5, -6.49], ["Ti", 0.04, -6.5, -6.52], ["Ti", 2.17, -4.35, -6.71], ["Ti", -4.34, -13.03, -4.36], ["Ti", -2.18, -10.82, -4.13], ["Ti", -0.01, -8.68, -4.33], ["Ti", 2.14, -6.7, -4.37], ["Ti", -4.38, -15.19, -2.16], ["Ti", -2.17, -13.04, -2.18], ["Ti", 0.01, -10.82, -2.14], ["Ti", 2.16, -8.67, -2.17], ["Ti", 4.34, -6.51, -2.37], ["Ti", -2.2, -15.2, 0.01], ["Ti", -0.17, -12.99, 0.02], ["Ti", 2.14, -10.66, 0.0], ["Ti", 4.36, -8.85, 0.0], ["Ti", -2.19, -17.16, 2.19], ["Ti", 0.0, -15.16, 2.2], ["Ti", 2.14, -13.01, 2.36], ["Ti", 4.31, -10.84, 2.19], ["Ti", -6.34, -10.82, -4.32], ["Ti", -4.32, -8.68, -4.29], ["Ti", -2.18, -6.5, -4.31], ["Ti", -0.18, -4.34, -4.3], ["Ti", -4.34, -10.85, -2.13], ["Ti", -2.18, -8.65, -2.14], ["Ti", -0.03, -6.51, -2.18], ["Ti", 2.16, -4.33, -1.98], ["Ti", -4.19, -13.02, -0.01], ["Ti", -2.18, -10.81, 0.0], ["Ti", -0.04, -8.66, 0.0], ["Ti", 1.95, -6.5, 0.02], ["Ti", -4.37, -15.17, 2.18], ["Ti", -2.18, -13.01, 2.18], ["Ti", 0.0, -10.84, 2.15], ["Ti", 2.16, -8.65, 2.18], ["Ti", 4.33, -6.51, 2.35], ["Ti", -2.19, -15.19, 4.34], ["Ti", -0.03, -13.01, 4.34], ["Ti", 2.19, -10.82, 4.34], ["Ti", 4.34, -8.7, 4.35], ["Ti", -6.52, -8.66, -2.18], ["Ti", -4.34, -6.52, -2.14], ["Ti", -2.18, -4.34, -2.13], ["Ti", 0.0, -2.17, -2.17], ["Ti", -6.5, -10.65, 0.02], ["Ti", -4.33, -8.65, -0.02], ["Ti", -2.19, -6.5, 0.0], ["Ti", -0.03, -4.32, 0.02], ["Ti", -4.36, -10.86, 2.13], ["Ti", -2.16, -8.66, 2.13], ["Ti", -0.03, -6.5, 2.18], ["Ti", 2.16, -4.34, 2.18], ["Ti", -4.35, -13.05, 4.33], ["Ti", -2.17, -10.84, 4.14], ["Ti", 0.03, -8.67, 4.3], ["Ti", -8.71, -8.67, 0.02], ["Ti", -6.5, -6.52, -0.02], ["Ti", -4.31, -4.35, 0.0], ["Ti", -2.16, -2.18, 0.0], ["Ti", -0.02, -0.05, 0.0], ["Ti", -6.53, -8.68, 2.15]]}, "notes_on_the_results": {"doubts": ["In r²SCAN, PBEsol and LDA a higher range of η moves the value by over 20%.", "The perfect crystal should give zero, but gives 7.7 µΩ·cm in PBEsol and 8.7 µΩ·cm in LDA, as the fit can take low transitions between a crystal's own bands for scattering. This value may be too high by about as much."]}, "run_times": ["relaxations with the learned potential PET-MAD, and not DFT, 4 runs (208 atoms): 20 to 37 s each on 4 vCPUs (AMD EPYC, Intel Xeon).", "PBEsol relaxation, in VASP, 5 runs (208 atoms): 537 to 2,743 s each on 32 vCPUs (AMD EPYC, Intel Xeon).", "r²SCAN single point with optical matrix elements, in VASP, 6 runs (208 atoms): 1,433 to 4,035 s each on 32 vCPUs (AMD EPYC, Intel Xeon).", "PBEsol single point with optical matrix elements, in VASP, 6 runs (208 atoms): 1,288 to 1,513 s each on 32 vCPUs (AMD EPYC, Intel Xeon).", "LDA single point with optical matrix elements, in VASP, 6 runs (208 atoms): 1,264 to 2,322 s each on 32 vCPUs (AMD EPYC)."]}